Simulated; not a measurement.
{"fragment": "chain-C6", "formula": "C6", "abbreviations": {"chain-C6": "a chain of bare carbon atoms, C6"}, "face": "Rh(211)", "about": "Part of a survey of atoms and small clusters of C, B, Si and P, some with N or O, which a precursor or co-reactant might leave in the thermal atomic layer deposition of Rh on itself. The slab was cut from the crystal at rev-vdW-DF2's lattice (a = 3.811 Å), and is 8.4 Å thick, with its lowest 50% of atoms held. It has (111) terraces three atoms wide, between (100) steps. In rev-vdW-DF2's tests of this slab with Cl, CO and an adatom, a finer k-mesh than the energies' moved an energy of adsorption by up to 0.02 eV (1.3%), a wider cell (where the site was the same) by 0.006 eV (0.4%), and more held layers by 0.03 eV (1.7%), where the percentages are of those energies' mean size. The clean slab has no moment in rev-vdW-DF2, but r²SCAN+rVV10 has a magnetic state that is 2 meV an atom lower, which isn't used.", "method": "Plane-wave PAW DFT. rev-vdW-DF2 made the structures and vibrations, from starts that learned potentials proposed, and r²SCAN+rVV10, optB88-vdW and RPBE are single points on those structures. optB88-vdW is close kin to rev-vdW-DF2, so their agreement shows little, and RPBE has no dispersion, so it binds large fragments too weakly. A star marks what is adsorbed. Each fragment is alone in its cell on a clean face, where a film that grows is crowded and rough. Energies are electronic, with no zero-point energy unless they say so. The slab is Rh72, with its lowest 36 atoms held, in a cell of 1.07 nm² by 22.5 Å, with a dipole correction. Its k-mesh is 2×2 shifted for structures and 3×3 for energies, which are extrapolated from a Gaussian smearing of 0.2 eV. Each energy had a search for lower electronic states. rev-vdW-DF2's also tested for a magnet, and the other methods have spin only where it found one. Free molecules and solids were relaxed in rev-vdW-DF2 too, in cells and meshes of their own, and each method has one cutoff for them and the slab. Atoms count as bonded within 1.22 times the sum of their covalent radii plus 0.1 Å, and hollows of different stacking aren't told apart. Wavenumbers are with the slab held still, so by the reduced mass the stretch of a bond to one of its atoms is too low, by up to about half where that atom is much the lighter.", "search": "The learned potential PET-MAD relaxed 112 starts, which were made by docking it at random sites. It then tried 96 changes to the lowest. Another learned potential relaxed 144 more starts. DFT relaxed 5 of the proposed structures.", "known_errors": ["Against 9 binding energies of H, O and small molecules on Ru, Rh and Ir, derived from measurements, the mean absolute error was 0.33 eV (29% of the mean size) in rev-vdW-DF2, 0.49 (43%) in r²SCAN+rVV10, 0.33 (29%) in optB88-vdW and 0.29 (25%) in RPBE. In rev-vdW-DF2, all of them were too strong. RPBE's error is mostly that of NH₃ and two alkanes, which it binds too weakly or not at all. In rev-vdW-DF2, 7 differences between them of over 0.2 eV (0.61 on average) were 25% off, and 100% had the right sign. So rev-vdW-DF2 missed our pass mark (0.2 eV and 25%, with differences under 50% off and 85% right in sign). Trends between faces are barely tested. No measured case had a halogen, a precursor or a large ligand, or was on Mo or a compound.", "No measured case had B, Si, P, a bare cluster or a C–C scission, and the error in an energy of formation grows with each atom.", "A random 75 early fragments were searched again, about three times as hard and from another seed. In rev-vdW-DF2 that found a state over 0.1 eV lower (3% of a mean formation energy) in 6 of them, by at most 0.8 eV. The larger ones among them had had about 50 to 65 starts on PET-MAD, where later ones have 112."], "first_starts_that_became_something_else_on_PET-MAD": {"cyclo[C(CC)CCC]*": 1}, "formation_energy_eV": {"reaction": "6 CH4(g) → chain-C6* + 12 H2(g)", "rev-vdW-DF2": 8.74, "r²SCAN+rVV10": 9.45, "optB88-vdW": 9.14, "RPBE": 11.02, "range": "2.28 eV, 24% of their mean size (0.71 eV without RPBE)", "signs": "agree"}, "formation_energy_per_atom_eV": {"rev-vdW-DF2": 1.46, "r²SCAN+rVV10": 1.58, "optB88-vdW": 1.52, "RPBE": 1.84}, "in_rev-vdW-DF2": {"bonded": "C to 4 Rh (×2); C to 2 Rh (×4)", "bonds_to_the_slab_Å": {"C1–Rh(s)": [1.94, 1.99, 2.44, 2.53], "C2–Rh(s)": [2.13, 2.13], "C3–Rh(s)": [2.13, 2.16], "C4–Rh(s)": [2.01, 2.23], "C5–Rh(s)": [2.1, 2.11], "C6–Rh(s)": [2.07, 2.09, 2.17, 2.28]}, "own_bonds_Å": {"C1–C2": 1.41, "C2–C3": 1.47, "C3–C4": 1.45, "C4–C5": 1.44, "C5–C6": 1.43}, "bader_charge_e": -1.34, "bader_charges_e": {"C1": -0.33, "C2": -0.16, "C3": -0.17, "C4": -0.17, "C5": -0.16, "C6": -0.36}, "work_function_eV": {"clean": 5.15, "with_it": 5.26}, "d_band_centre_of_the_bonded_atoms_when_clean_eV": -1.77, "largest_move_of_a_slab_atom_Å": 0.21, "wavenumbers_cm-1": "198 286 309 356 360 383 408 425 456 511 521 553 623 792 972 1104 1201 1260", "poses_and_their_eV_above_it_on_the_structures_mesh": [["C to 4 Rh (×2); C to 2 Rh (×4)", 0.0], ["C to 2 Rh (×5); C to 4 Rh", 0.08], ["C to 4 Rh; C to 2 Rh (×4); C to 3 Rh", 0.13], ["C to 4 Rh (×2); C to 2 Rh (×4)", 0.14], ["C to 3 Rh (×2); C to 2 Rh (×4)", 0.52]], "structure_Å": "C1 0.00 0.00 0.28; C2 -0.20 1.38 0.51; C3 -1.59 1.83 0.59; C4 -2.00 3.22 0.47; C5 -3.20 4.01 0.48; C6 -4.55 3.59 0.24; Rh(s) -0.99 1.55 -1.46; Rh(s) 1.15 -0.20 -1.34; Rh(s) -2.44 -0.06 0.11; Rh(s) -0.32 -1.91 0.08; Rh(s) 1.39 2.36 -0.51; Rh(s) -3.09 3.21 -1.47; Rh(s) -0.61 4.17 -0.63; Rh(s) -2.78 5.77 -0.56; Rh(s) -5.18 4.94 -1.33; Rh(s) -6.58 3.22 0.07; Rh(s) -4.57 1.50 0.03"}, "run_times": ["a search for a fragment's poses with the learned potential PET-MAD (78 atoms): 722 s on 16 vCPUs (Intel Xeon).", "relaxations with a learned potential, and not DFT (78 atoms): 20 s on one shared H100.", "rev-vdW-DF2 relaxation of a slab, 6 runs (72 to 78 atoms): 34 to 308 s each on 16 vCPUs (AMD EPYC, Intel Xeon).", "rev-vdW-DF2 single point on a slab, with a search for lower electronic states, 4 runs (72 to 78 atoms): 15 to 734 s each on 16 vCPUs (AMD EPYC, Intel Xeon).", "r²SCAN+rVV10 single point on a slab, with a search for lower electronic states, 2 runs (72 to 78 atoms): 119 to 139 s each on 16 vCPUs (AMD EPYC).", "optB88-vdW single point on a slab, with a search for lower electronic states, 2 runs (72 to 78 atoms): 33 to 54 s each on 16 vCPUs (AMD EPYC).", "RPBE single point on a slab, with a search for lower electronic states, 2 runs (72 to 78 atoms): 38 to 76 s each on 16 vCPUs (AMD EPYC, Intel Xeon).", "rev-vdW-DF2 force constants of an adsorbate by finite differences in the DFT code (78 atoms): 1,060 s on 16 vCPUs (Intel Xeon)."]}